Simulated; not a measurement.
{"formula": "Li3AlN2", "space_group": "Ia-3", "property": "point defect", "of": {"defect": "interstitial Al"}, "method": {"name": "r²SCAN supercell at one k-point, searched from several starting structures in PBEsol, corrected for its size, and set against HSE06's band edges", "program": "VASP 6.6.1, with our DFT code for the band edges and the permittivity, and pydefect 0.10.1 for the correction"}, "notes": ["Aligned by the mean electrostatic potential, HSE06's valence-band top lies 0.64 eV below r²SCAN's, and its conduction-band bottom 0.07 eV below r²SCAN's, whose gap is 3.57 eV with the supercell's settings. Unless it is said below, a deep level stays put while those edges move, so its depth changes by that edge's shift.", "The remaining notes are on the crystal's structure and ground state.", "The gap in r²SCAN is typically 20 to 30% too narrow, by our tests."], "structure": {"cell": {"a": 9.425}, "sites": [["Li", "48e", 0.1112, 0.1515, 0.3757], ["Al", "16c", 0.1154, 0.1154, 0.1154], ["N", "8a", 0, 0, 0], ["N", "24d", 0.217, 0, 0.25]], "relaxed_in": "r²SCAN", "starting_structure": "a measured one from the Crystallography Open Database"}, "values": {"host_band_gap_eV": 4.15, "stable_charges": [3, 2, 1, 0], "further_charges_may_be_stable": true, "transition_levels": [{"charges": "+3/+2", "above_valence_band_eV": 3.26, "below_conduction_band_eV": 0.89}, {"charges": "+2/+1", "above_valence_band_eV": 3.75, "below_conduction_band_eV": 0.4}, {"charges": "+1/0", "above_valence_band_eV": null, "below_conduction_band_eV": null}], "formation_energy_with_fermi_level_at_valence_band_top_eV": {"+3": -3.45, "+2": -0.19, "+1": 3.56, "0": null}, "formation_energy_with_fermi_level_in_mid_gap_eV": 2.77, "growth_for_these_energies": {"favours_the_defect": "most", "chemical_potentials_from_elements_at_0_K_eV": {"Al": -0.55}, "in_equilibrium_with": ["elemental Li", "solid AlN from the Materials Project"]}, "opposite_growth": {"chemical_potentials_from_elements_at_0_K_eV": {"Al": -3.16}, "in_equilibrium_with": ["N₂ gas at 1000 K and 1 bar", "solid Li₃N from the Materials Project"], "adds_to_formation_energy_eV": 2.6}, "unpaired_electrons": {"+3": 0, "+2": 1, "+1": 0}}, "ground_state": {"method": "r²SCAN", "program": "our DFT code", "energy_above_hull_meV_per_atom": 0, "magnetic_order": "none"}, "notes_on_the_results": {"notes": ["Charges from +3 to +1 were calculated, in a supercell of 96 atoms whose images lie 9.4 Å apart. There, at one mean-value k-point, away from Γ, VASP relaxed 17 defect structures with PBEsol, and then, with r²SCAN, the best at each charge that the defect held. A relaxation stops, often at its first step in the second functional, once it is predicted to gain under 4 meV more in the first or 8 meV in the second, and that gain is counted. One that runs out of steps may have up to 50 meV left. The size correction (after Kumagai and Oba) uses a static permittivity of 9.0.", "At a charge of +3, it has 4 N at 1.88 to 1.94 Å, and one Li atom has moved 2.3 Å away from it. At a charge of +2, with one unpaired electron and 43% of the atoms' spin on one Al, two N and one Li, it has 4 N at 1.94 to 2.04 Å and 1 Li at 2.32 Å, and one Li atom has moved 2.2 Å away from it. At a charge of +1, it has 4 N at 1.98 to 2.15 Å and 3 Li at 2.29 to 2.40 Å, and one Li atom has moved 2.2 Å away from it.", "From its element at 0 K, whatever else that would form, it costs 0.55 eV less.", "At a charge of +2 the defect can capture a hole from the valence-band top, which frees 3.26 eV. Its luminescence isn't settled, since the runs of the two charges have the added atom or a neighbour in quite different places, which may be other forms, or only other sites of the same kind, so these numbers are only for information. The atoms then move, and give 0.94 eV to phonons, so the emission peaks at 2.32 eV. Of that relaxation, 0.31 eV is the correction for the cell's size, mostly for the ions' polarisation beyond it. The motion and its forces are only those within the cell. By the forces that set off that motion, the phonons' mean energy is 77 meV, and so the Huang–Rhys factor is 12. That makes the band 0.63 eV wide at half its height in the cold, and 0.67 eV at 300 K. The two states' parabolas cross 1.4 eV up, which is the classical barrier to capture without light. Any error in HSE06's gap passes into these energies. The atoms' path between the two charges isn't known, so the phonons' energy, the Huang–Rhys factor and the barrier can't be trusted. In our tests in GaN, this method's emission peaks were 0.15 to 0.9 eV too low.", "No run was made at a charge of 0, so a deeper state there isn't ruled out. No run was made at a negative charge, since the search stops where PBEsol shows no level of the defect's own for more electrons, so such a state isn't ruled out. No search was made for a distortion that traps its electron on the host's atoms, and one so light is taken to stay free. At charges of +3 and +1, seven of the structures began with this Al exchanged with a nearby Li. Low-lying results were relaxed at neighbouring charges too. The promising ones were relaxed with r²SCAN too, and were to count only where they lay over 0.05 eV below the best other structure. In VASP's runs with r²SCAN, those led to a lower structure than the rest of the search did, by 2.31 eV at +3. At +3 this Al has taken the place of one Li, and lies 0.07 Å from that site. So the defect is there really Al on Li's site, with an interstitial Li 2.35 Å away. At +3 that Li has 5 Li at 1.96 to 2.31 Å, 4 N at 2.11 to 2.39 Å and 3 Al at 2.23 to 2.35 Å. No barrier between the forms was calculated, so a higher one may persist, with other levels. Once this Al has the site of one Li, and that atom lies about 3.2 Å away or more, the two are taken as separate defects, and aren't counted here. In PBEsol such a pair lies below the structure that is counted, by about 0.2 eV at +3, with the Li 3.8 Å away. So there, and perhaps at other charges, the defect is only metastable. Once it has parted, its energies, levels and stable charges would be those two defects', and not these.", "N₂ is taken as no richer than at 1000 K and 1 bar, and all else is at 0 K. With the Fermi level near enough to the valence-band top its energy is below zero, so it would form until it had pushed the Fermi level back.", "The size correction reaches 2.5 eV, so the energy at a charge of +3 is less sure. Each charge's spin was chosen at a k-point that splits degenerate levels, and in PBEsol unless another came close there, so a higher one may be the true one. Only its likeliest places were calculated, so a lower one may have been missed. At a charge of +2 and +1 it has pushed one Li so far that it may have taken that atom's site, and left that atom as the interstitial. The two may then cost less apart. Only the nearest neighbours are listed, so longer bonds may be left out. HSE06 often makes so wide a gap too narrow, by a few tenths of an eV or, in the widest, by over 2 eV, so levels may lie further from one edge or both than is given, and one just inside the true gap may be missed. The edges' error also passes into the formation energies of charged states, and of those with a shallow or localised carrier.", "At some charges this defect may be lower with a carrier that traps itself beside it, since such a trap wasn't sought at every charge. So the values that this is likeliest to change aren't given, and the others are for the structures that were found."], "on_the_method": {"known_error": "This sort of defect wasn't checked systematically, but donors' levels deeper than 0.1 eV were 0.4 eV from measured ones on average, and anion vacancies' 0.6 eV; formation energies were 0.5 eV off for Schottky and Frenkel pairs, nearly all in halides, and a like calculation of neutral oxygen vacancies was 0.8 eV off."}}, "run_times": {"this_property": ["Our DFT code, r²SCAN single point (48 atoms, 3×3×3 k-mesh): 11 s on 4 vCPUs (Intel Xeon Platinum 8488C).", "Our DFT code, HSE06 single point with band energies (48 atoms, 3×3×3 k-mesh, bands at 2 k-points): 88 s on 16 vCPUs (Intel Xeon).", "Our DFT code, r²SCAN single point with band energies (48 atoms, 4×4×4 k-mesh, bands at 4 k-points): 7 s on 16 vCPUs (Intel Xeon).", "Our DFT code, r²SCAN DFPT Γ-point phonons, permittivity and Born charges with their ground state (48 atoms, 3×3×3 k-mesh, further k-points of its own for the field's response): 2.5 min on 4 vCPUs (Intel Xeon 6975P-C).", "pydefect, finite-size charge corrections, 23 runs: 1 to 4 s each on 4 vCPUs, summing to 49 s.", "Its runs, timed or not, include those on the perfect crystal, and any on an element, but not those behind its hull of competing phases."]}}